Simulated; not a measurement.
{"formula": "C6H6N6O3", "space_group": "P2_1/m", "property": "orbital make-up of the electronic states", "method": {"name": "r²SCAN+rVV10, with Löwdin's projections of the states", "program": "our DFT code", "known_error": "In our tests on 61 crystals, our DFT code and VASP agreed within 0.05 eV on a centre and 1 point on a share nine times in ten, but another choice of orbitals often changes a share by 10 to 60% of itself, and typically moves a centre by 0.1 eV, or by 0.3 for an early metal's d and 0.7 for a metal's p."}, "notes": ["Our DFT code projects the states on free atoms' orbitals, made orthogonal by Löwdin's method, and our own script averages over energy, so counts and shares are approximate.", "A shell's centre is the mean energy of the middle 80% of its filled states, over all its element's atoms, and its marks are the means around their 10% and 90% points. Its count includes its share of the bonds, so a formally empty shell has one too.", "What a shell has below the lowest energy that is counted, as in the 2s bands of N, O and F, is left out, so its count can be short.", "Energies are from the valence-band top, and states are counted down to −12 eV. A shell may have gaps between its marks, so its centre is a mean and needn't be a level. Weight in a distant band can pull a mark far out, and the centre too.", "The shares of the highest filled and the lowest empty state are means over any states that are degenerate with them. Those within 0.3 eV can differ, since a flatter band nearby can outweigh that state.", "The rest of the states lies in shells that aren't named, such as most elements' outer s, or in no orbital, as between the atoms.", "The remaining notes are on the crystal's structure and ground state.", "In a crystal of molecules, the gap in r²SCAN+rVV10 was typically 35 to 45% narrower than by G₀W₀ in our tests."], "caution": "The crystal's structure or ground state is in some doubt; see the notes after the results.", "structure": {"cell": {"a": 6.769, "b": 5.92, "c": 10.765, "beta": 105.53}, "sites": [["C", "2e", 0.0469, 0.25, 0.2031], ["C", "2e", 0.1762, 0.25, 0.5462], ["C", "2e", 0.3571, 0.25, 0.6528], ["C", "2e", 0.5731, 0.25, 0.6485], ["C", "2e", 0.6599, 0.25, 0.066], ["C", "2e", 0.8845, 0.25, 0.0873], ["H", "2e", 0.5838, 0.25, 0.9633], ["H", "2e", 0.6764, 0.25, 0.7454], ["H", "4f", 0.3868, 0.6018, 0.8888], ["H", "4f", 0.3951, 0.6014, 0.4029], ["O", "2e", 0.0869, 0.25, 0.721], ["O", "2e", 0.1803, 0.25, 0.0483], ["O", "2e", 0.8464, 0.25, 0.3421], ["N", "2e", 0.0119, 0.25, 0.5899], ["N", "2e", 0.0244, 0.25, 0.3314], ["N", "2e", 0.1921, 0.25, 0.4221], ["N", "2e", 0.2251, 0.25, 0.1783], ["N", "2e", 0.3, 0.25, 0.7586], ["N", "2e", 0.9707, 0.25, 0.9924]], "relaxed_in": "r²SCAN+rVV10", "starting_structure": "a measured one from the Crystallography Open Database"}, "values": {"filled_shells": {"C 2p": {"electrons_per_atom": 2.6, "centre_eV": -4.65, "lower_mark_eV": -9.3, "upper_mark_eV": -1.6}, "H 1s": {"electrons_per_atom": 0.6, "centre_eV": -4.08, "lower_mark_eV": -7.7, "upper_mark_eV": -1.9}, "O 2p": {"electrons_per_atom": 4.0, "centre_eV": -4.36, "lower_mark_eV": -8.6, "upper_mark_eV": -0.6}, "N 2p": {"electrons_per_atom": 3.0, "centre_eV": -3.96, "lower_mark_eV": -9.3, "upper_mark_eV": -1.0}}, "shares_within_0.3_eV_of_the_valence_band_top_percent": {"O 2p": 42, "N 2p": 34, "C 2p": 21, "H 1s": 2, "the rest": 1}, "shares_within_0.3_eV_of_the_conduction_band_bottom_percent": {"N 2p": 62, "O 2p": 30, "C 2p": 6, "the rest": 2}, "shares_of_the_highest_filled_state_percent": {"O 2p": 42, "N 2p": 32, "C 2p": 22, "H 1s": 2, "the rest": 1}, "shares_of_the_lowest_empty_state_percent": {"N 2p": 62, "O 2p": 30, "C 2p": 6, "the rest": 2}}, "ground_state": {"method": "r²SCAN+rVV10", "program": "our DFT code", "energy_above_hull_meV_per_atom": 592, "magnetic_order": "none"}, "notes_on_the_results": {"notes": ["The remaining notes are on the crystal's structure and ground state.", "Its volume ends 8% smaller than in the measured structure from which it began. The calculation leaves out thermal and zero-point expansion.", "Another structure of this formula, one from the Materials Project in space group Pnma, made of separate C₂H₂ON₂ molecules, lies 335 meV per atom below the crystal."]}, "run_times": {"this_property": ["Our DFT code, r²SCAN+rVV10 single point with density of states (42 atoms, 60 k-points, 540-point k-mesh for the density of states): 66 s on 16 vCPUs (AMD EPYC)."]}}